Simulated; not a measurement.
{"formula": "AcSBr", "space_group": "P2_1/c", "property": "refractive index and optical absorption", "method": {"name": "r²SCAN+rVV10 by independent particles, moved to HSE06's gap, without excitons, local fields, phonons or spin–orbit coupling", "program": "dft", "known_error": "In our tests on 54 crystals with direct gaps over 1.2 eV, it missed the refractive index measured below the gap by 3% on average, while Abbe numbers were about a quarter too high, and absorption near the edge was often only half the measured."}, "notes": ["Coordinates of k are in the reciprocal axes of the conventional cell.", "The remaining notes are on the crystal's structure and ground state.", "The gap in r²SCAN+rVV10 is typically 20 to 30% too narrow, by our tests."], "values": {"refractive_index_at_long_wavelengths": 2.11, "electronic_permittivity": 4.46, "refractive_index_at_589_nm": 2.18, "refractive_index_at_589_nm_by_polarisation": {"nearly perpendicular to the bc plane": 2.13, "at 4° from c": 2.19, "along b": 2.21}, "birefringence_at_long_wavelengths": 0.067, "birefringence_at_589_nm": 0.081, "abbe_number": 23, "onset_of_direct_absorption_at_1_per_μm_eV": 4.21, "onset_above_band_gap_eV": 0.09, "onset_of_direct_absorption_at_10_per_μm_eV": 4.67, "direct_absorption_at_589_nm_per_μm": 0, "efficiency_of_an_ideal_solar_cell_0.5_μm_thick_by_direct_absorption_percent": 0.0}, "structure": {"cell": {"a": 7.373, "b": 7.382, "c": 7.174, "beta": 98.21}, "sites": [["Ac", "4e", 0.1888, 0.0299, 0.2853], ["S", "4e", 0.0438, 0.7427, 0.5062], ["Br", "4e", 0.4048, 0.0999, 0.724]], "relaxed_in": "r²SCAN+rVV10", "starting_structure": "a guess, made by putting other elements into another crystal's structure, and relaxing or resizing it with learned potentials"}, "ground_state": {"method": "r²SCAN+rVV10", "program": "dft", "energy_above_hull_meV_per_atom": 4, "magnetic_order": "none"}, "notes_on_the_results": {"notes": ["Every transition is moved up by 0.53 eV, which makes the least direct gap 4.21 eV, as in HSE06. The band gap in HSE06 is 4.12 eV, and without phonons nothing is absorbed between the two.", "The transition across r²SCAN+rVV10's least direct gap, at the zone-boundary point k = (0.5, 0, 0), is allowed: its Kane energy 2|p|²/m is 1.26 eV, as a mean over polarisations.", "Some polarisation reaches 1 per μm at 4.21 eV, and at 4.83 eV all of them do, a spread of 0.62 eV. The first polarisation lies along c and the last nearly perpendicular to the bc plane, 88° apart.", "Up to 11 eV, the mean ε₂, smoothed by 0.1 eV, has a peak of 8.5 at 7.1 eV.", "The onsets share the error of HSE06's gap. In our tests on crystals other than halides to which it gave 4 to 6 eV, HSE06 missed 14 measured band gaps by 0.4 eV on average, nearly always too narrow, and 28 edges of absorption by as much, either way."]}, "run_times": {"this_property": ["HSE06 single point with band energies (12 atoms, 16 k-points, bands at 7 k-points): 68 s on 16 vCPUs (Intel Xeon).", "r²SCAN+rVV10 single point with independent-particle optics, 2 runs (12 atoms, 48 k-points): 62 s (1 k-point for the optics, 80 empty bands) and 19 min (115 empty bands, k·p interpolation between the k-points) on 4 vCPUs (Intel Xeon).", "Together these used 1.7 vCPU-hours."]}}